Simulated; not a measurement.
{"formula": "CuNpO2(TeO3)2", "space_group": "P-1", "property": "refractive index and optical absorption", "method": {"name": "r²SCAN+rVV10 by independent particles, moved to HSE06's gap, without excitons, local fields, phonons or spin–orbit coupling", "program": "dft", "known_error": "We have no test on magnets, and in our tests on 54 other crystals with direct gaps over 1.2 eV, it missed the refractive index measured below the gap by 3% on average."}, "notes": ["Spin–orbit coupling, which is left out, splits a partly filled f shell, and may change the gap and this spectrum markedly.", "The onsets share the error of HSE06's gap. We have no test on such magnets, and in our tests on four magnetic dioxides of actinides HSE06 missed the measured gap by 0.3 eV on average.", "The remaining notes are on the crystal's structure and ground state.", "r²SCAN binds monovalent Cu in oxides too weakly against divalent Cu and the metal, by about 0.1 eV for each Cu atom in our test against measurement. So it makes Cu₂O unstable against CuO and Cu, though the real one is stable.", "A partly filled 5f shell has several states in r²SCAN, and a calculation can end in one that is up to 0.1 eV per atom above the lowest, with another gap and another ranking of the magnetic orders.", "The ground state's moments on neptunium are the spins alone, without the orbital moments that spin–orbit coupling brings. The real moments on neptunium, and their order, may be quite different, or they may vanish.", "r²SCAN puts the filled 5f levels of neptunium too high and the empty ones too low, so the real gap may be much wider than r²SCAN's, as it was by 1.5 to 2 eV in our tests of three dioxides.", "r²SCAN+rVV10 can choose the wrong magnetic order, or give one to a crystal that really has none."], "caution": "Some of these results are doubtful; see the notes after them.", "values": {"refractive_index_at_long_wavelengths": 2.17, "electronic_permittivity": 4.72, "refractive_index_at_589_nm": 2.27, "refractive_index_at_589_nm_by_polarisation": {"at 17° from a": 2.09, "at 21° from b": 2.28, "at 13° from c": 2.42}, "birefringence_at_long_wavelengths": 0.293, "birefringence_at_589_nm": 0.331, "abbe_number": 15, "onset_of_direct_absorption_at_1_per_μm_eV": 3.11, "onset_above_band_gap_eV": 0.27, "onset_of_direct_absorption_at_10_per_μm_eV": 3.62, "direct_absorption_at_589_nm_per_μm": 0, "efficiency_of_an_ideal_solar_cell_0.5_μm_thick_by_direct_absorption_percent": 3.2}, "structure": {"cell": {"a": 4.934, "b": 5.269, "c": 7.072, "alpha": 78.63, "beta": 82.19, "gamma": 83.22}, "sites": [["Cu", "1a", 0, 0, 0], ["Np", "1b", 0, 0, 0.5], ["Te", "2i", 0.4834, 0.5362, 0.2405], ["O", "2i", 0.1309, 0.062, 0.7242], ["O", "2i", 0.2063, 0.3076, 0.3045], ["O", "2i", 0.3153, 0.7532, 0.036], ["O", "2i", 0.3476, 0.7275, 0.4442]], "relaxed_in": "r²SCAN+rVV10", "starting_structure": "a calculated one from the Alexandria database"}, "ground_state": {"method": "r²SCAN+rVV10", "program": "dft", "energy_above_hull_meV_per_atom": 45, "magnetic_order": "antiferromagnetic"}, "notes_on_the_results": {"notes": ["Every transition is moved up by 1.55 eV, which makes the least direct gap 2.95 eV, as in HSE06. The band gap in HSE06 is 2.84 eV, and without phonons nothing is absorbed between the two.", "The transition across r²SCAN+rVV10's least direct gap is forbidden or nearly so: its Kane energy 2|p|²/m is under 0.01 eV. No transition at that point up to 3.0 eV higher has a mean Kane energy of 1 eV.", "Some polarisation reaches 1 per μm at 3.04 eV, and at 3.38 eV all of them do, a spread of 0.34 eV. The first polarisation lies at 47° from c and the last at 35° from a, 78° apart.", "Up to 10 eV, the mean ε₂, smoothed by 0.1 eV, has peaks of 3.8 at 4.3 eV, 3.6 at 5.7 eV and 5.3 at 7.6 eV.", "Sunlight (AM1.5G) offers 2.8 mA/cm² above the band gap of 2.84 eV, of which a film 500 nm thick on a mirror, with no reflection at its front, absorbs 1.4 by direct transitions. With only the radiative loss of a perfect absorber with that gap, a film's efficiency would be 3.2%. That is as uncertain as the absorption near the edge.", "The shift exceeds the gap that it corrects, so the strength of the absorption near the edge is uncertain. Where that absorption is strong, the index is uncertain too, even at long wavelengths. In a magnet one shift for all transitions is crude, and those within an ion's own shell, which colour many such crystals, are missing. Local fields would lower the index and the absorption most for light polarised perpendicular to its layers. In our tests on four layered semiconductors, that index less the one within the layers was 0.2 to 0.6 too high, so a large birefringence may be half the real one, and a small one many times too small or of the wrong sign. With Np, spin–orbit coupling could lower the edge by anything from almost nothing to about 1.2 eV, and no value from this spectrum is corrected for that. If p, d or f levels of Np and Te form a band edge, spin–orbit coupling mixes them, which can brighten a weak or forbidden transition, though not one that parity forbids, and can shrink the spread between polarisations. r²SCAN+rVV10 misplaces the f levels of Np, so the transitions from or to them are unreliable."]}, "run_times": {"this_property": ["HSE06 single point with band energies, 2 runs (24 atoms, 24 k-points, bands at 5 k-points, spin-polarised): 15 to 19 min each on 16 vCPUs (Intel Xeon).", "PBEsol+U single point, 2 runs (24 atoms, 8 k-points, spin-polarised): 24 to 49 s each on 4 vCPUs (Intel Xeon).", "PBEsol+U search for the lowest filling of the orbitals (24 atoms, 8 k-points, spin-polarised, light settings): 2.5 min on 4 vCPUs (Intel Xeon).", "r²SCAN+rVV10 single point with independent-particle optics, 2 runs (24 atoms, 120 k-points, spin-polarised): 79 s (1 k-point for the optics, 56 empty bands) and 43 min (99 empty bands, k·p interpolation between the k-points) on 16 vCPUs (Intel Xeon).", "Together these used 21 vCPU-hours."]}}